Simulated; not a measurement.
{"formula": "Y3Au3Sb4", "space_group": "I-43d", "property": "Seebeck coefficient against doping and temperature", "of": {"carriers": "holes"}, "method": {"name": "Boltzmann equation at a constant relaxation time, on HSE06's bands with spin–orbit coupling, as our own script fitted them to its levels and r²SCAN's", "program": "The DFT code and BoltzTraP2 26.3.1", "known_error": "In our tests on 16 doped crystals with gaps under 1 eV in r²SCAN, it missed 66 measured coefficients by 20 μV/K in the median, and nine in ten by under 70."}, "notes": ["BoltzTraP2 interpolated the bands from 106 k-points that symmetry leaves distinct, and misses further points near the edges by about 2 meV.", "Each mass is that of one parabolic band with as many holes and the same conductivity or Seebeck coefficient. Those are of the holes alone, and count the undoped crystal's own among them.", "While one sign of carrier conducts, the coefficient depends on how the relaxation time changes with energy, and not on its length. The second set of values has scattering in proportion to the density of states, which in doped crystals missed measurements by more, nearly always falling short, and sometimes had the wrong sign.", "The highest power factor is sought among the dopings of 10¹⁷ to 10²¹ per cm³ that give the coefficient the carriers' own sign, and leave the Fermi level within 0.5 eV of the gap.", "Doping only moves the Fermi level in the static crystal's bands, which is crude at 10²¹ per cm³. Phonon drag and polarons are left out, and whether the crystal can be so doped or so heated isn't calculated."], "caution": "Some of these results are doubtful; see the notes after them.", "structure": {"cell": {"a": 9.908}, "sites": [["Y", "12a", 0.375, 0, 0.25], ["Au", "12b", 0.875, 0, 0.25], ["Sb", "16c", 0.0867, 0.0867, 0.0867]], "relaxed_in": "r²SCAN", "starting_structure": "a measured one from the Crystallography Open Database"}, "values": {"net_doping_per_cm3": [1e+18, 1e+19, 1e+20, 1e+21], "seebeck_coefficient_microvolt_per_K": {"300 K": [609, 412, 224, 82], "600 K": [698, 504, 308, 126], "900 K": [-66, 505, 344, 149]}, "seebeck_coefficient_with_scattering_by_density_of_states_microvolt_per_K": {"300 K": [536, 340, 163, 55], "600 K": [611, 455, 263, 103], "900 K": [-449, 295, 310, 129]}, "conductivity_over_relaxation_time_1e18_per_ohm_m_s": {"300 K": [0.026, 0.26, 2.4, 19], "600 K": [0.02, 0.2, 2.0, 18], "900 K": [0.06, 0.19, 1.8, 16]}, "undoped_seebeck_coefficient_microvolt_per_K": {"600 K": -476, "900 K": -345}, "undoped_seebeck_coefficient_with_scattering_by_density_of_states_microvolt_per_K": {"600 K": -712, "900 K": -478}, "undoped_conductivity_over_relaxation_time_1e18_per_ohm_m_s": {"600 K": 0.0025, "900 K": 0.074}, "undoped_carriers_of_each_sign_per_cm3": {"600 K": 2.5e+16, "900 K": 8.5e+17}, "fermi_level_below_the_valence_band_top_eV": {"300 K": [-0.12, -0.06, 0.0, 0.12], "600 K": [-0.3, -0.18, -0.06, 0.1], "900 K": [-0.47, -0.32, -0.14, 0.07]}, "conductivity_mass_in_electron_masses": {"300 K": [1.1, 1.1, 1.2, 1.5], "600 K": [1.4, 1.4, 1.4, 1.6], "900 K": [1.6, 1.6, 1.6, 1.7]}, "seebeck_mass_in_electron_masses": {"300 K": [2.5, 2.5, 2.5, 2.8], "600 K": [2.5, 2.5, 2.5, 2.4], "900 K": [2.3, 2.3, 2.2, 2.0]}, "highest_power_factor_over_relaxation_time_1e10_W_per_m_K2_s": {"300 K": 13, "600 K": 30, "900 K": 37}, "doping_at_that_power_factor_per_cm3": {"300 K": 3e+20, "600 K": 6e+20, "900 K": 7e+20}, "seebeck_coefficient_at_that_power_factor_microvolt_per_K": {"300 K": 154, "600 K": 164, "900 K": 182}, "gap_of_these_bands_eV": 0.86}, "ground_state": {"method": "r²SCAN", "program": "dft", "energy_above_hull_meV_per_atom": 0, "magnetic_order": "none"}, "notes_on_the_results": {"notes": ["The bands are r²SCAN's, corrected by a fit to HSE06's own levels at 33 k-points. Near the edges the fit misses a point that is left out of it by about 2 meV, on average.", "The bands have a gap of 0.86 eV, against a gap of 0.70 eV in r²SCAN with spin–orbit coupling. HSE06 was made self-consistent on a thin k-mesh, which can widen a narrow gap by about 0.05 eV.", "Within 0.3 eV of their top, the valence bands have maxima at a point near k = (0.3, 0, 0) (6 valleys). Here k is in the reciprocal axes of the conventional cell. Valleys with a barrier of under 15 meV between them count as one.", "The undoped crystal's own electrons and holes change the coefficient by 10 μV/K or more up to 10¹⁹ per cm³ at 900 K, and the second set's often at heavier doping and lower temperature too. Those values, of which some even have their sign reversed, hang on the gap, and on giving electrons and holes the same relaxation time.", "The undoped values hang on the gap, and the coefficient above all on the assumption that electrons and holes have the same relaxation time. At 600 K they hold only for a perfect crystal, since a real one's defects can outnumber so few carriers. At 300 K the gap is too wide for the sums to give them.", "The remaining notes are on the crystal's structure and ground state.", "Without spin–orbit coupling, a narrow gap in r²SCAN of a compound of Sb, Te, Hg or Tl can be too wide as well as too narrow."]}, "run_times": {"this_property": ["r²SCAN+SOC single point with band energies, 7 runs (20 atoms, 32 k-points): from 23 s (bands at 3 k-points) to 2.4 min (bands at 49 k-points) on 16 vCPUs (AMD EPYC), summing to 6.6 min.", "Gaussian-process model of a hybrid's correction to the bands, 3 runs: 1 to 2 s each on 4 vCPUs (AMD EPYC), summing to 4 s.", "HSE06+SOC single point with band energies, 5 runs (20 atoms, 2×2×2 k-mesh, bands at 6 k-points, light settings): 2.9 to 3.5 min each on 32 vCPUs (AMD EPYC), summing to 16 min.", "BoltzTraP2, band interpolation and Boltzmann transport (20 atoms, 30 bands, 106 irreducible k-points): 7 s on 4 vCPUs (AMD EPYC).", "BoltzTraP2, band interpolation and search for valleys (20 atoms, 30 bands, 106 irreducible k-points): 5 s on 4 vCPUs (AMD EPYC).", "Together these used 10 vCPU-hours."]}}